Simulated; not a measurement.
{"material": "amorphous Sb₁₄Ge₁₂Se₅₉.₂S₁₄.₈", "family": "chalcogenide glasses", "design": {"Ge": 12, "As": 0, "Sb": 14, "Si": 0, "Ga": 0, "chalcogens": {"Se": 80, "S": 20}}, "nominal_atomic_percent": {"Sb": 14, "Ge": 12, "Se": 59.2, "S": 14.8}, "method": "Two learned potentials were used, both NEPs fitted to r²SCAN-D3. The second is the first, fitted further with 1,739 structures of Sb with S, Se or Te. The first cooled 16 melts of about 400 atoms from 1400 K at 0.5 K/ps in LAMMPS. The second cooled 16 melts of about 400 atoms from 1400 K at 0.5 K/ps in LAMMPS. The melts were cooled under 0.1 GPa, which was then released. The density and the number density are the first potential's, at 300 K, over the 16 of its glasses that stayed amorphous. The neighbours are the second's, at 300 K, over the 16 of its own that stayed amorphous, and its density is given apart, as that hasn't been compared with measurements. The mean coordination counts an atom's neighbours, which lie within 1.18 times the sum of the covalent radii. The neighbours are counted in the same way. The rest are means over small cells of about 81 atoms, which the second potential quenched faster, at its own density. r²SCAN-D3 in the DFT code relaxed the atoms without spin, with the volume held, and HSE06 was run on the result. A gap lies between a cell's highest filled and lowest empty levels at Γ. The gap without tail states leaves about four orbitals per hundred atoms out of each band. The formation energy is from the elements' crystals, with no correction. The quench is many orders of magnitude faster than any real melt's, and the glass has no hydrogen or pores, so a deposited film may be denser or lighter. This composition may crystallise or unmix when it is really melted. The potentials' structures are approximate, which can leave the gaps a little too narrow, and the second's haven't been compared with measurements.", "check_against_measurements": {"summary": "This method's density was compared with 44 bulk chalcogenide glasses. It was 5% low on average and 12% low at worst, and a change between any two was off by 4.4% (root mean square). Between like glasses of one series it did no better than keeping the volume of an atom constant. The error follows the composition, for a reason that is unchecked. Ge–As–Se glasses with at most 25% Ge and at least 60% Se were 6 to 10% too light and GeS₂ 12%, while selenides with 33 to 40% Ge were within 2%, glasses with Ga within about 3%, and tellurides 0 to 5% too light. The number density is the same quantity over the known mean mass, so it has the same errors. No deposited film was compared, and nor was any gap, formation energy or coordination number.", "properties": {"density": {"bar": "met", "least_change_taken_as_resolved": "13%"}, "number density": {"bar": "met", "least_change_taken_as_resolved": "13%"}}}, "density_g_per_cm3": {"mean": 4.215, "standard_error": 0.008}, "atoms_per_nm3": {"mean": 32.855, "standard_error": 0.063}, "mean_coordination": {"mean": 2.399, "standard_error": 0.003}, "formation_energy_ev_per_atom": {"mean": -0.118, "standard_error": 0.003}, "r2scan_gap_ev": null, "r2scan_gap_without_tail_states_ev": {"mean": 1.744, "standard_error": 0.029}, "hse06_gap_ev": null, "hse06_gap_without_tail_states_ev": {"mean": 2.302, "standard_error": 0.035}, "each_glass_density_g_per_cm3": [4.176, 4.199, 4.185, 4.281, 4.218, 4.217, 4.226, 4.246, 4.223, 4.146, 4.244, 4.205, 4.212, 4.195, 4.243, 4.225], "neighbours": {"Ge": {"Ge": {"number": 0.003, "distance_angstrom": 2.831}, "Sb": {"number": 0.001, "distance_angstrom": 2.87}, "S": {"number": 1.352, "distance_angstrom": 2.246}, "Se": {"number": 2.647, "distance_angstrom": 2.387}}, "Sb": {"Ge": {"number": 0.001, "distance_angstrom": 2.87}, "S": {"number": 0.51, "distance_angstrom": 2.496}, "Se": {"number": 2.564, "distance_angstrom": 2.647}}, "S": {"Ge": {"number": 1.096, "distance_angstrom": 2.246}, "Sb": {"number": 0.483, "distance_angstrom": 2.496}, "S": {"number": 0.051, "distance_angstrom": 2.07}, "Se": {"number": 0.373, "distance_angstrom": 2.217}}, "Se": {"Ge": {"number": 0.537, "distance_angstrom": 2.387}, "Sb": {"number": 0.606, "distance_angstrom": 2.647}, "S": {"number": 0.093, "distance_angstrom": 2.217}, "Se": {"number": 0.778, "distance_angstrom": 2.364}}}, "small_cells": {"asked": 6, "relaxed": 6, "with_hse06": 6, "whose_relaxation_ended_early": 0, "with_crystalline_order": 0}, "second_potentials_density_g_per_cm3": {"mean": 4.069, "standard_error": 0.01}, "notes_on_the_results": {"why_null": "Values of r2scan_gap_ev and hse06_gap_ev that aren't known to be sound are left out."}, "run_times": ["the first learned potential's quench at 0.5 K/ps in LAMMPS, 4 melts to a run, 4 runs (399 to 400 atoms): 5,965 to 6,390 s each on 4 vCPUs (AMD EPYC).", "the second learned potential's quench at 0.5 K/ps in LAMMPS, 16 melts to a run: 10,046 s on 16 vCPUs (AMD EPYC).", "the second learned potential's quench of small cells in LAMMPS, 6 cells to a run: 103 s on 8 vCPUs (AMD EPYC).", "r²SCAN-D3 relaxation of the atoms in the DFT code, 6 cells to a run: 506 s on 16 vCPUs (Intel Xeon).", "HSE06 single point, 6 cells to a run: 271 s on 16 vCPUs (Intel Xeon).", "r²SCAN-D3 single point, 6 cells to a run: 100 s on 16 vCPUs (Intel Xeon)."]}